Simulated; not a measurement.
{"formula": "TiRh4Pt4", "space_group": "Cm", "property": "relaxed structure and formation energy", "method": {"name": "r²SCAN", "program": "dft", "known_error": "On alloys and other crystals with few anions or none in our tests, it missed measured formation enthalpies by 0.05 eV per atom and volumes by 1.5% on average. Its competing phases and elements may have used any of our builds. Put on one zero, their energies agreed within 0.13 meV per atom in nine of ten, but about one magnetic run in fifty ended in another state."}, "notes": ["A learned potential took the relaxation's first steps, and DFT finished it. No distortion of lower symmetry was looked for, except any that an order of spins or orbitals brings, so the crystal may be unstable against one.", "The values with spin–orbit coupling rest on a further run, with no atom moved. All the others leave it out.", "The hull is built from a list of measured and predicted phases of these elements, in the same method. Most of those were relaxed by a learned potential and then loosely by DFT, which in a few left the potential's cell as it was.", "In our tests the cohesive energies of 22 transition metals missed by 0.4 eV per atom on average, and a compound carries its elements' errors in proportion.", "The states at the Fermi level are averaged over about 0.1 eV.", "A label such as Rh1 counts that element's sites, in the structure's order.", "The formation energy is relative to ω-Ti (lower in r²SCAN than its usual form), fcc Rh and fcc Pt.", "Our list of phases has no other structure of this formula, so none was compared."], "values": {"formation_energy_eV_per_atom": -0.39, "energy_above_hull_meV_per_atom": 39, "cohesive_energy_eV_per_atom": 5.85, "band_gap_eV": 0.0, "states_at_fermi_level_per_eV_per_atom": 1.02, "unenhanced_sommerfeld_coefficient_mJ_per_K2_per_mol_of_atoms": 2.41, "density_g_per_cm3": 15.76, "volume_Å3_per_atom": 14.51, "magnetic_order": "none", "formation_energy_with_spin_orbit_eV_per_atom": -0.388, "band_gap_with_spin_orbit_eV": 0.0, "states_at_fermi_level_with_spin_orbit_per_eV_per_atom": 1.01, "dimensions_of_bonding": 3, "is_polar": true, "nearest_neighbours_Å": {"Rh–Rh": 2.67, "Rh–Pt": 2.69, "Ti–Rh": 2.69, "Pt–Pt": 2.71}, "neighbours": {"Ti": "4 Rh (1 at 2.69, 2 at 2.74 and 1 at 2.77 Å) and 8 Pt (3 at 2.72, 3 at 2.73 and 2 at 2.74 Å) [cuboctahedron]", "Rh1": "1 Ti at 2.69 Å, 5 Rh (2 at 2.70, 1 at 2.75 and 2 at 2.76 Å) and 6 Pt at 2.70 to 2.79 Å [cuboctahedron]", "Rh2 and Rh3": "6 Rh at 2.67 to 2.76 Å and 6 Pt at 2.69 to 2.81 Å [cuboctahedron]", "Rh4": "8 Pt at 2.71 to 2.76 Å, 3 Ti (2 at 2.74 and 1 at 2.77 Å) and 1 Rh at 2.75 Å [cuboctahedron]", "Pt1": "4 Pt (1 at 2.71 and 3 at 2.74 Å), 3 Ti (1 at 2.73 and 2 at 2.74 Å) and 5 Rh (2 at 2.73, 2 at 2.75 and 1 at 2.76 Å) [cuboctahedron]", "Pt2": "6 Rh at 2.71 to 2.81 Å, 4 Pt (1 at 2.71, 2 at 2.72 and 1 at 2.77 Å) and 2 Ti at 2.73 Å [cuboctahedron]", "Pt3": "7 Rh at 2.69 to 2.78 Å, 2 Ti at 2.72 Å and 3 Pt at 2.74 Å [cuboctahedron]", "Pt4": "8 Rh at 2.71 to 2.80 Å, 1 Ti at 2.72 Å and 3 Pt (2 at 2.72 and 1 at 2.77 Å) [cuboctahedron]"}, "shortest_distances_of_other_pairs_Å": {"Ti–Ti": 3.87}, "lowest_mixture_of_other_formulas": [{"formula": "Rh", "share_of_atoms": 0.404}, {"formula": "Ti2RhPt5", "space_group": "Pbam", "share_of_atoms": 0.323, "formation_energy_eV_per_atom": -0.917, "structure_is_from": "Alexandria"}, {"formula": "TiPt8", "space_group": "I4/mmm", "share_of_atoms": 0.273, "formation_energy_eV_per_atom": -0.487, "structure_is_from": "the Materials Project"}], "energy_above_that_mixture_meV_per_atom": 39}, "structure": {"cell": {"a": 8.679, "b": 3.867, "c": 8.198, "beta": 108.34}, "sites": [["Ti", "2a", 0, 0, 0], ["Rh", "2a", 0.0012, 0, 0.3282], ["Rh", "2a", 0.3351, 0, 0.4468], ["Rh", "2a", 0.6588, 0, 0.5462], ["Rh", "2a", 0.6637, 0, 0.8831], ["Pt", "2a", 0.3314, 0, 0.1088], ["Pt", "2a", 0.3345, 0, 0.7787], ["Pt", "2a", 0.6636, 0, 0.2194], ["Pt", "2a", 0.9984, 0, 0.6677]], "relaxed_in": "r²SCAN", "before_relaxation": {"source": "a calculated one from the Alexandria database", "space_group": "Cm", "cell": {"a": 8.748, "b": 3.9, "c": 8.267, "beta": 108.23}, "sites": [["Ti", "2a", 0, 0, 0], ["Rh", "2a", 0.0001, 0, 0.3278], ["Rh", "2a", 0.3351, 0, 0.4471], ["Rh", "2a", 0.6598, 0, 0.5464], ["Rh", "2a", 0.6647, 0, 0.8841], ["Pt", "2a", 0.3315, 0, 0.1086], ["Pt", "2a", 0.335, 0, 0.7792], ["Pt", "2a", 0.6631, 0, 0.2185], ["Pt", "2a", 0.9991, 0, 0.6685]]}}, "notes_on_the_results": {"notes": ["No lower state came from starting with parallel or opposed spins."]}, "run_times": {"relaxation_and_ground_state": ["The learned potential PET-MAD, first guess at the structure, which DFT may not use (9 atoms): 11 s on 4 vCPUs (AMD EPYC).", "r²SCAN single point, 18 runs (9 atoms): from 20 s (240 k-points, light settings) to 42 s (240 k-points, spin-polarised, light settings) on 4 vCPUs (AMD EPYC), summing to 10 min.", "r²SCAN single point, 3 runs: from 20 s (9 atoms, 675 k-points) to 34 s (18 atoms, 160 k-points, spin-polarised, light settings) on 16 vCPUs (AMD EPYC), summing to 81 s.", "r²SCAN relaxation, 2 runs (9 atoms): 15 s (300 k-points, 5 steps) and 26 s (675 k-points, 4 steps) on 16 vCPUs (AMD EPYC).", "r²SCAN single point with band energies (9 atoms, 320 k-points, bands at 467 k-points): 25 s on 16 vCPUs (AMD EPYC).", "r²SCAN single point with density of states (9 atoms, 144 k-points, 1,152-point k-mesh for the density of states): 30 s on 16 vCPUs (AMD EPYC).", "r²SCAN+SOC single point with density of states (9 atoms, 144 k-points, 1,152-point k-mesh for the density of states): 64 s on 16 vCPUs (AMD EPYC).", "Together these used 1.8 vCPU-hours."]}}